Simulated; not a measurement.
{"formula": "Fr2Mg2Po3", "space_group": "C2/m", "property": "Bader charges", "method": {"name": "r²SCAN+rVV10, with Bader's analysis of the density", "program": "our DFT code", "known_error": "In our tests on over 100 crystals, our DFT code's and VASP's mean charges of an element differed by 0.01 e in the median, and by about 0.3 e at most, in perchlorates, where our DFT code's match a calculation with all the electrons."}, "notes": ["Sites are numbered by element in the order of the structure's list, and are given only where an element's atoms differ by 0.05 e or more.", "A Bader charge is not an oxidation state: in a salt it's usually smaller, and in an alloy it also counts how the atoms share the space.", "Our own script averages the atoms' charges, and gives any maximum of the density on a bond between two like atoms of a non-metal or metalloid to those atoms.", "The values leave out spin–orbit coupling.", "The remaining notes are on the crystal's structure and ground state.", "Nearly all the compounds of Fr and Po from which the hull is built are copies of like elements' compounds, so a missing competing phase is likelier than usual.", "The ground state's two gaps alone don't show whether spin–orbit coupling has inverted the bands.", "Without spin–orbit coupling, the gap in r²SCAN+rVV10 of a compound of Pb, Bi or Po can be far wider than the real one, as it is in PbTe and Bi₂Te₃.", "With spin–orbit coupling a gap in r²SCAN+rVV10 is usually too narrow, unless the bands are inverted, so it needn't be nearer the real one than the gap without."], "values": {"mean_charges_e": {"Fr": 0.75, "Mg": 1.57, "Po": -1.55}, "charges_of_unlike_sites_e": {"Po1": -1.51, "Po2": -1.56}, "mean_basin_volumes_Å3": {"Fr": 47.3, "Mg": 8.1, "Po": 63.7}}, "structure": {"cell": {"a": 15.655, "b": 4.782, "c": 9.775, "beta": 123.33}, "sites": [["Fr", "4i", 0.4317, 0, 0.6489], ["Mg", "4i", 0.1963, 0, 0.0648], ["Po", "2a", 0, 0, 0], ["Po", "4i", 0.1862, 0, 0.7557]], "relaxed_in": "r²SCAN+rVV10", "starting_structure": "a guess, made by putting other elements into another crystal's structure, with its cell estimated from like compounds, by learned potentials and a fit to DFT's volumes"}, "ground_state": {"method": "r²SCAN+rVV10", "program": "our DFT code", "energy_above_hull_meV_per_atom": 45, "magnetic_order": "none"}, "run_times": {"this_property": ["Our DFT code, r²SCAN+rVV10 single point with Bader charges (7 atoms, 135 k-points): 49 s on 4 vCPUs (Intel Xeon)."]}}